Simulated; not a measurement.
{"formula": "Sn2S3", "space_group": "P2_1/m", "property": "Bader charges", "method": {"name": "r²SCAN+rVV10, with Bader's analysis of the density", "program": "our DFT code", "known_error": "In our tests on over 100 crystals, our DFT code's and VASP's mean charges of an element differed by 0.01 e in the median, and by about 0.3 e at most, in perchlorates, where our DFT code's match a calculation with all the electrons."}, "notes": ["Sites are numbered by element in the order of the structure's list, and are given only where an element's atoms differ by 0.05 e or more.", "A Bader charge is not an oxidation state: in a salt it's usually smaller, and in an alloy it also counts how the atoms share the space.", "Our own script averages the atoms' charges, and gives any maximum of the density on a bond between two like atoms of a non-metal or metalloid to those atoms.", "The values leave out spin–orbit coupling."], "caution": "The crystal's structure or ground state is in some doubt; see the notes after the results.", "values": {"mean_charges_e": {"Sn": 1.38, "S": -0.92}, "charges_of_unlike_sites_e": {"Sn1": 1.12, "Sn2": 1.64, "S1": -0.87, "S2": -0.89, "S3": -1.0}, "mean_basin_volumes_Å3": {"Sn": 19.2, "S": 27.2}}, "structure": {"cell": {"a": 7.651, "b": 3.755, "c": 8.511, "beta": 98.19}, "sites": [["Sn", "2e", 0.1163, 0.25, 0.3408], ["Sn", "2e", 0.6715, 0.25, 0.1319], ["S", "2e", 0.1152, 0.25, 0.8987], ["S", "2e", 0.5564, 0.25, 0.8297], ["S", "2e", 0.7972, 0.25, 0.4401]], "relaxed_in": "r²SCAN+rVV10", "starting_structure": "a calculated one from the Alexandria database"}, "ground_state": {"method": "r²SCAN+rVV10", "program": "our DFT code", "energy_above_hull_meV_per_atom": 72, "magnetic_order": "none"}, "notes_on_the_results": {"notes": ["The remaining notes are on the crystal's structure and ground state.", "The crystal lies 72 meV per atom above another structure of this formula, a measured one (COD 9011236) in space group Pnma.", "At its size, the gap in r²SCAN+rVV10 is typically 20 to 40% too narrow, by our tests, and can be under half the real one."]}, "run_times": {"this_property": ["Our DFT code, r²SCAN+rVV10 single point with Bader charges (10 atoms, 150 k-points): 22 s on 4 vCPUs (AMD EPYC)."]}}